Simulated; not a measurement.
{"formula": "CuZn7", "space_group": "Fm-3m", "property": "plasma frequency and Fermi velocity", "method": {"name": "r²SCAN", "program": "The DFT code and BoltzTraP2 26.3.1", "known_error": "In our tests on 28 metals, its plasma frequencies missed the measured ones by 13% in the median and were mostly too high, most of all in the magnets Fe and FeSn, at 1.7 and 2.6 times the measured."}, "notes": ["BoltzTraP2 interpolated the bands from 413 irreducible k-points. The sums over the Fermi surface are at 300 K, without spin–orbit coupling. The plasma frequency is Drude's, unscreened. All electrons are taken to have one mean free path λ, which isn't calculated. Correlations that make electrons heavier are left out."], "values": {"plasma_frequency_eV": 9.4, "rms_fermi_velocity_1e5_m_per_s": 12.9, "resistivity_times_mean_free_path_1e-16_ohm_m2": 7.67}, "structure": {"cell": {"a": 7.587}, "sites": [["Cu", "4a", 0, 0, 0], ["Zn", "4b", 0.5, 0.5, 0.5], ["Zn", "24d", 0, 0.25, 0.25]], "relaxed_in": "r²SCAN", "starting_structure": "a calculated one from the Alexandria database"}, "ground_state": {"method": "r²SCAN", "program": "dft", "energy_above_hull_meV_per_atom": 55, "magnetic_order": "none"}, "notes_on_the_results": {"notes": ["On their own k-mesh, these sums have 0.28 states per eV and atom at the Fermi level.", "The remaining notes are on the crystal's structure and ground state.", "The crystal lies 55 meV per atom above another structure of this formula, one from Alexandria in space group P-6m2."]}, "run_times": {"this_property": ["r²SCAN single point with band energies, 3 runs (8 atoms, 432 k-points): from 8 s (bands at 35 k-points) to 22 s (bands at 165 k-points) on 4 vCPUs (Intel Xeon), summing to 47 s.", "r²SCAN single point with band energies, 4 runs (8 atoms, 432 k-points): from 9 s (bands at 413 k-points) to 14 s (bands at 320 k-points) on 16 vCPUs (Intel Xeon), summing to 46 s.", "BoltzTraP2, band interpolation and Boltzmann transport, 4 runs (8 atoms, 7 bands): from 7 s (72 irreducible k-points) to 14 s (413 irreducible k-points) on 4 vCPUs (AMD EPYC), summing to 41 s.", "Together these used 18 vCPU-minutes."]}}